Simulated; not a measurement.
{"formula": "Pt2GeO6", "space_group": "C2/m", "property": "spin–orbit splittings at the band edges", "method": {"name": "r²SCAN with spin–orbit coupling", "program": "dft", "known_error": "In our tests on 11 semiconductors with no atom heavier than tellurium, r²SCAN's split-off energies were typically 5% under the measured ones (in Carrier and Wei, arXiv:cond-mat/0403409), while its gaps are usually too narrow, and its spin splittings have had only one test against measurement (Sakano et al., arXiv:1205.3005)."}, "notes": ["The bands, and so the gap, were made self-consistent with spin–orbit coupling, with no atom moved.", "The crystal has an inversion, which with time reversal keeps every level twofold, so no band's spins are split.", "Coordinates of k are in the reciprocal axes of the conventional cell.", "The remaining notes are on the crystal's structure and ground state.", "In our tests on compounds of Rh, Ir, Pd, Pt or Au with oxygen or a halogen, the gap in r²SCAN+rVV10 was typically 30 to 50% narrower than HSE06's, which may itself be too wide."], "structure": {"cell": {"a": 12.246, "b": 3.026, "c": 5.577, "beta": 95.34}, "sites": [["Pt", "4i", 0.3368, 0, 0.6712], ["Ge", "2a", 0, 0, 0], ["O", "4i", 0.1535, 0, 0.089], ["O", "4i", 0.1731, 0, 0.568], ["O", "4i", 0.4984, 0, 0.7755]], "relaxed_in": "r²SCAN+rVV10", "starting_structure": "a calculated one from the Alexandria database"}, "values": {"r²SCAN_gap_without_the_coupling_eV": 1.89, "r²SCAN_gap_with_the_coupling_eV": 1.93, "valence_top_at": "zone-boundary point k = (1, 0, 0)", "conduction_bottom_at": "Γ", "valence_spin_splitting_meV": 0, "valence_spin_splitting_coefficient_α_eV_Å": 0, "conduction_spin_splitting_meV": 0, "conduction_spin_splitting_coefficient_α_eV_Å": 0}, "ground_state": {"method": "r²SCAN+rVV10", "program": "dft", "energy_above_hull_meV_per_atom": 107, "magnetic_order": "none"}, "notes_on_the_results": {"notes": ["Without the coupling, neither edge is a threefold level that lies clear of the other bands, so no split-off energy is given."]}, "run_times": {"this_property": ["r²SCAN single point, 2 runs (9 atoms): 7 s (96 k-points) and 11 s (384 k-points) on 4 vCPUs (AMD EPYC).", "r²SCAN single point with band energies, 2 runs (9 atoms, 96 k-points): 8 s (bands at 21 k-points) and 11 s (bands at 182 k-points) on 4 vCPUs (AMD EPYC).", "r²SCAN+SOC single point with band energies (9 atoms, 96 k-points, with a search for the band edges over many further k-points): 9 s on 16 vCPUs (AMD EPYC).", "Together these used 4.9 vCPU-minutes."]}}